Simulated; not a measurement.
{"material": "amorphous SiO₂/largely crystalline HfO₂ with an oxide layer of 75% Pm and 25% Ce", "family": "dipole layers between amorphous silica and largely crystalline hafnia", "design": {"dopant": "Ce", "codopant": "Pm", "share": 75}, "added_cations_1e14_per_cm2": {"Ce": 1.81, "Pm": 5.44}, "method": "Learned potentials made this structure. NEP89 quenched the two films, and PET-MAD relaxed them, and then, with every mass set to 25 u, melted the middle of the stack at 5000 K, held it at 3200 K for 4.5 ps, cooled it to 1400 K in 9 ps and then to 100 K, and relaxed it. r²SCAN in our DFT code at 500 eV (PAW, Γ point, dipole correction) then relaxed it for up to 12 steps, towards 0.12 eV/Å. Atoms tagged 0 stayed where the potentials put them, and those tagged 2 moved as one body. The undoped stacks' and crystalline oxides' values were calculated beforehand in our DFT code, with the same PAW files. A threshold shift is the vacuum step of a blank, which is the same stack with a layer of HfO₂, less this stack's. The learned potential is poor for open 4f shells, so it melted La in place of Pm, and only the DFT relaxation tells the two apart. There Pm is trivalent, with its 4f electrons held in the core, so their levels are left out of the gap.", "check_against_measurements": "This method missed its check: for six elements, differences between mean shifts were 0.32 V off, where 0.25 was allowed and predicting no change gives 0.44. That supports a large change's direction, and not its size. The other quantities are unchecked. No measured shift was compared for Ce. No measured shift was compared for Pm.", "limits": "There is no silicon channel, gate metal or fixed charge, and the layer was put at the interface by hand. The potentials have no explicit long-range electrostatics. PET-MAD's energies favour large dipoles more than r²SCAN's do, so it probably exaggerates differences between layers. The slab's free faces can set its gap. The melt's height is fixed by an assumed volume for each oxide, which the added thickness mostly repeats.", "note": "This is one small glass. Its step scatters from glass to glass by 0.6 to 1.2 V, depending on the layer, so only the mean of many is a prediction. A state's shares are as our DFT code divides it among the atoms, and another division would give other shares.", "caution": "Some of these results are doubtful; see the notes after them.", "zero_of_the_shifts": "The blank only adds HfO₂ to HfO₂, which should shift nothing, yet its vacuum step lies 0.26 ± 0.05 V from that of the stack with no layer, for an unknown cause. So the zero of these shifts is unsure by about that much, and those from the blank were mostly more negative than the measured ones.", "threshold_shift_of_all_cells_V": {"mean": -0.546, "standard_error": 0.064, "cells": 127, "mean_from_the_stack_with_no_layer": -0.279}, "r2SCAN": {"vacuum_step_hafnia_less_silica_eV": -1.58, "slab_gap_eV": 1.806, "highest_filled_state_shares": {"Si": 0.0, "O": 0.96, "Hf": 0.02, "Pm": 0.02, "Ce": 0.0}, "lowest_empty_state_shares": {"Si": 0.0, "O": 0.04, "Hf": 0.0, "Pm": 0.0, "Ce": 0.96}, "threshold_shift_V": -0.725, "largest_force_left_eV_per_angstrom": 0.118, "dopants": {"Ce": {"effective_coordination_number": 5.11, "oxygen_bond_angstrom": 2.24, "share_of_its_oxygens_on_Si": 0.33, "share_of_its_oxygens_on_Hf": 0.58}, "Pm": {"effective_coordination_number": 5.66, "oxygen_bond_angstrom": 2.392, "share_of_its_oxygens_on_Si": 0.28, "share_of_its_oxygens_on_Hf": 0.79}}, "Si_O_Si_bridges": 42, "oxygens_on_one_Si": 12, "O_O_bonds": 0}, "structure_from_the_learned_potentials": {"cell_angstrom": [10.5, 10.5, 30.0], "elements": "Si O Si Si Si O O Si O O Si O O O O O Si O Si O O O O Si O Si Si O O O O Si O O O Si Si Si O O O Si Si Si Si O Si O O O O O O Si O O Si O O O O O O O O O Si O O Si O O Hf Hf O O O O Hf O Hf O O O O O O O Hf O O O O Hf Hf O O O Hf Hf O O Hf Hf O O O Hf O O O O O O O Hf Hf O Hf O O O O O O O O Hf O Hf O Hf Hf O O Hf O Hf O Hf O Hf Hf O O Pm O Pm O O Pm O O O O Pm O O Ce Ce Pm O Pm O O", "tags": "000101000001100001110101011000110100001110110110101011000011010011101011212221211122111211212222122122212211221122212211112211121211211221221111111111111111111111111", "positions_angstrom": [[4.517, 4.554, 6.449], [3.075, 4.313, 7.142], [4.161, 9.939, 6.466], [2.898, 5.032, 14.554], [8.043, 7.101, 6.531], [4.366, 0.515, 10.458], [4.951, 3.144, 5.792], [3.866, 0.668, 8.946], [1.1, 3.578, 8.809], [8.564, 9.489, 8.897], [5.426, 1.963, 6.809], [4.471, 0.814, 15.16], [6.88, 3.045, 14.666], [9.339, 2.092, 8.537], [1.422, 2.11, 6.701], [8.844, 5.83, 5.935], [1.598, 0.598, 7.282], [5.92, 6.897, 12.434], [4.059, 9.67, 11.31], [8.314, 7.098, 13.744], [9.036, 8.365, 6.593], [5.385, 2.0, 12.85], [6.899, 2.22, 7.375], [4.482, 0.858, 13.548], [2.257, 0.732, 8.76], [6.784, 2.805, 13.051], [8.878, 9.084, 10.467], [7.51, 6.721, 8.029], [4.508, 1.939, 8.163], [8.569, 0.456, 6.64], [2.327, 6.119, 13.511], [1.109, 8.833, 11.791], [5.689, 4.797, 7.555], [1.184, 1.355, 14.793], [2.621, 10.382, 6.246], [6.006, 6.187, 8.328], [9.541, 4.578, 6.65], [8.461, 1.982, 7.156], [3.004, 1.236, 12.926], [5.852, 6.095, 9.932], [1.488, 4.648, 11.522], [9.264, 9.726, 7.43], [1.82, 2.103, 13.513], [2.143, 6.06, 11.903], [1.624, 3.633, 7.256], [4.616, 9.857, 12.837], [8.065, 0.226, 12.967], [5.227, 0.574, 5.994], [6.893, 4.178, 12.246], [0.638, 4.596, 6.391], [10.413, 9.443, 10.89], [5.017, 7.252, 7.607], [7.98, 9.906, 11.567], [5.025, 6.884, 11.101], [9.304, 4.631, 8.284], [4.519, 5.859, 5.458], [5.155, 7.275, 5.98], [0.322, 10.137, 7.475], [2.439, 3.492, 14.161], [2.485, 9.428, 11.211], [6.736, 7.377, 5.597], [0.634, 2.441, 12.49], [4.384, 8.617, 5.559], [4.37, 9.854, 8.105], [1.067, 9.089, 13.375], [9.683, 3.725, 10.722], [0.133, 3.918, 12.046], [8.979, 3.137, 6.134], [3.592, 6.158, 11.223], [10.008, 3.449, 9.169], [4.811, 8.417, 10.644], [9.838, 4.788, 13.143], [3.639, 2.762, 23.022], [3.815, 0.084, 17.003], [8.882, 1.351, 22.537], [3.641, 1.389, 24.497], [1.892, 3.879, 22.72], [8.413, 5.052, 19.586], [0.14, 2.765, 23.018], [5.736, 10.393, 17.844], [5.228, 6.611, 20.348], [3.308, 0.013, 19.202], [5.387, 1.351, 22.536], [3.637, 6.649, 24.467], [3.276, 5.7, 19.524], [5.42, 2.371, 18.953], [3.665, 7.862, 20.912], [1.894, 9.136, 22.708], [3.876, 3.658, 18.943], [9.324, 0.022, 13.96], [7.139, 4.21, 24.541], [0.028, 2.516, 20.878], [3.636, 4.207, 24.542], [0.142, 8.019, 22.988], [5.387, 5.357, 24.106], [8.888, 3.876, 22.726], [8.889, 2.401, 18.884], [3.645, 9.445, 24.526], [8.892, 0.095, 24.114], [0.377, 9.935, 15.049], [5.387, 3.877, 22.73], [0.141, 4.21, 24.535], [7.142, 8.016, 22.992], [8.93, 1.096, 20.396], [0.138, 6.649, 24.46], [5.385, 6.604, 22.514], [7.262, 2.332, 20.885], [7.068, 3.503, 19.167], [5.396, 9.134, 22.711], [1.891, 6.609, 22.51], [1.619, 7.842, 18.58], [4.477, 5.221, 14.737], [7.136, 1.391, 24.498], [0.143, 9.447, 24.526], [0.141, 1.39, 24.487], [9.024, 6.846, 20.332], [3.643, 8.017, 22.99], [7.136, 6.65, 24.469], [6.031, 4.452, 15.935], [3.566, 2.533, 20.809], [9.719, 0.144, 16.739], [8.998, 7.99, 18.62], [8.883, 6.606, 22.511], [7.146, 9.446, 24.532], [5.503, 7.514, 18.583], [5.612, 4.726, 19.949], [10.196, 4.415, 17.283], [1.891, 5.357, 24.099], [8.593, 7.513, 10.66], [7.136, 2.763, 23.023], [3.308, 2.106, 17.446], [7.016, 8.8, 18.276], [8.889, 5.357, 24.101], [7.105, 3.3, 17.18], [7.103, 7.551, 20.766], [5.394, 0.095, 24.115], [1.895, 1.353, 22.535], [0.184, 9.194, 17.935], [8.892, 9.134, 22.709], [1.895, 0.095, 24.112], [4.268, 8.673, 16.161], [1.86, 6.945, 20.351], [10.246, 3.977, 19.217], [6.863, 10.369, 14.015], [0.03, 8.164, 16.09], [1.402, 2.978, 16.529], [0.314, 5.611, 20.213], [3.404, 6.894, 17.197], [0.124, 8.001, 20.925], [7.432, 8.974, 16.399], [6.152, 8.123, 14.573], [7.097, 6.054, 15.925], [2.077, 5.275, 15.933], [1.131, 7.23, 11.479], [0.059, 0.064, 19.533], [9.46, 6.176, 15.55], [1.685, 3.336, 18.926], [1.799, 10.054, 16.8], [1.894, 1.257, 20.136], [8.047, 5.98, 12.016], [5.378, 0.567, 20.276], [7.997, 1.812, 12.613], [7.58, 0.927, 16.118], [7.609, 10.227, 19.723], [4.593, 4.705, 17.363]]}, "structure_after_r2SCAN": {"cell_angstrom": [10.5, 10.5, 30.0], "elements": "Si O Si Si Si O O Si O O Si O O O O O Si O Si O O O O Si O Si Si O O O O Si O O O Si Si Si O O O Si Si Si Si O Si O O O O O O Si O O Si O O O O O O O O O Si O O Si O O Hf Hf O O O O Hf O Hf O O O O O O O Hf O O O O Hf Hf O O O Hf Hf O O Hf Hf O O O Hf O O O O O O O Hf Hf O Hf O O O O O O O O Hf O Hf O Hf Hf O O Hf O Hf O Hf O Hf Hf O O Pm O Pm O O Pm O O O O Pm O O Ce Ce Pm O Pm O O", "tags": "000101000001100001110101011000110100001110110110101011000011010011101011212221211122111211212222122122212211221122212211112211121211211221221111111111111111111111111", "positions_angstrom": [[4.517, 4.554, 6.449], [3.075, 4.313, 7.142], [4.161, 9.939, 6.466], [3.094, 4.962, 14.384], [8.043, 7.101, 6.531], [4.34, 0.485, 10.465], [4.951, 3.144, 5.792], [3.866, 0.668, 8.946], [1.1, 3.578, 8.809], [8.564, 9.489, 8.897], [5.426, 1.963, 6.809], [4.373, 0.61, 15.16], [6.97, 2.77, 14.547], [9.339, 2.092, 8.537], [1.422, 2.11, 6.701], [8.844, 5.83, 5.935], [1.598, 0.598, 7.282], [5.796, 6.772, 12.4], [4.079, 9.593, 11.258], [8.191, 6.929, 13.69], [9.036, 8.365, 6.593], [5.246, 1.894, 12.89], [6.899, 2.22, 7.375], [4.37, 0.71, 13.55], [2.257, 0.732, 8.76], [6.71, 2.607, 12.946], [8.923, 8.947, 10.416], [7.51, 6.721, 8.029], [4.508, 1.939, 8.163], [8.569, 0.456, 6.64], [2.627, 6.061, 13.318], [1.105, 8.767, 11.715], [5.689, 4.797, 7.555], [1.188, 1.387, 14.922], [2.621, 10.382, 6.246], [6.006, 6.187, 8.328], [9.541, 4.578, 6.65], [8.461, 1.982, 7.156], [2.872, 1.057, 12.957], [5.895, 6.049, 9.928], [1.487, 4.585, 11.504], [9.264, 9.726, 7.43], [1.778, 2.04, 13.555], [2.167, 6.013, 11.771], [1.624, 3.633, 7.256], [4.574, 9.742, 12.808], [8.045, 0.07, 12.963], [5.227, 0.574, 5.994], [6.836, 4.011, 12.188], [0.638, 4.596, 6.391], [10.472, 9.34, 10.721], [5.017, 7.252, 7.607], [8.094, 9.638, 11.645], [4.986, 6.855, 11.021], [9.304, 4.631, 8.284], [4.519, 5.859, 5.458], [5.155, 7.275, 5.98], [0.322, 10.137, 7.475], [2.558, 3.419, 14.06], [2.53, 9.238, 11.141], [6.736, 7.377, 5.597], [0.584, 2.418, 12.555], [4.384, 8.617, 5.559], [4.37, 9.854, 8.105], [0.967, 9.166, 13.262], [9.676, 3.708, 10.73], [0.127, 3.892, 12.058], [8.979, 3.137, 6.134], [3.51, 6.204, 10.908], [10.008, 3.449, 9.169], [4.923, 8.406, 10.578], [9.832, 4.773, 13.147], [3.773, 2.247, 22.822], [3.879, -0.349, 16.936], [9.016, 0.836, 22.336], [3.775, 0.875, 24.296], [2.026, 3.365, 22.52], [8.557, 4.616, 19.36], [0.274, 2.25, 22.817], [5.841, 10.012, 17.695], [5.363, 6.198, 20.173], [3.494, -0.559, 19.132], [5.521, 0.836, 22.336], [3.771, 6.135, 24.267], [3.452, 5.307, 19.344], [5.568, 1.966, 18.76], [3.787, 7.399, 20.725], [2.028, 8.622, 22.508], [4.031, 3.257, 18.905], [9.253, 0.127, 14.067], [7.273, 3.695, 24.34], [0.177, 2.035, 20.656], [3.77, 3.693, 24.342], [0.276, 7.505, 22.788], [5.521, 4.843, 23.906], [9.022, 3.362, 22.525], [9.016, 1.956, 18.69], [3.779, 8.931, 24.326], [9.026, -0.42, 23.914], [0.394, 9.86, 15.045], [5.521, 3.363, 22.53], [0.275, 3.695, 24.335], [7.276, 7.502, 22.792], [9.083, 0.634, 20.195], [0.272, 6.135, 24.26], [5.519, 6.09, 22.314], [7.385, 1.854, 20.699], [7.228, 3.056, 19.017], [5.53, 8.62, 22.511], [2.025, 6.095, 22.31], [1.756, 7.374, 18.347], [4.674, 5.056, 14.627], [7.27, 0.877, 24.297], [0.277, 8.932, 24.326], [0.275, 0.876, 24.287], [9.147, 6.386, 20.137], [3.777, 7.502, 22.79], [7.27, 6.135, 24.268], [6.129, 4.102, 15.834], [3.738, 2.018, 20.635], [9.719, -0.229, 16.73], [9.091, 7.53, 18.418], [9.017, 6.091, 22.31], [7.28, 8.932, 24.331], [5.633, 7.074, 18.387], [5.758, 4.315, 19.733], [10.441, 4.024, 17.058], [2.025, 4.843, 23.898], [8.642, 7.365, 10.566], [7.27, 2.249, 22.823], [3.254, 1.541, 17.652], [7.119, 8.4, 18.088], [9.023, 4.843, 23.901], [7.189, 2.896, 17.036], [7.234, 7.087, 20.59], [5.528, -0.419, 23.915], [2.029, 0.838, 22.334], [0.257, 8.72, 17.764], [9.026, 8.62, 22.509], [2.029, -0.419, 23.912], [4.352, 8.294, 16.032], [1.971, 6.504, 20.155], [10.379, 3.546, 18.981], [6.844, 10.142, 13.987], [0.015, 7.923, 15.846], [1.891, 3.021, 16.457], [0.429, 5.176, 20.012], [3.59, 6.503, 17.147], [0.252, 7.55, 20.716], [7.506, 8.629, 16.224], [6.147, 7.945, 14.476], [7.231, 5.676, 15.929], [2.248, 5.262, 15.737], [1.06, 7.145, 11.539], [0.201, -0.409, 19.376], [9.444, 5.968, 15.357], [1.851, 3.09, 18.826], [1.835, 9.69, 16.68], [2.045, 0.834, 19.809], [7.942, 5.866, 11.932], [5.539, 0.224, 20.057], [7.816, 1.569, 12.38], [7.684, 0.589, 16.034], [7.7, 9.797, 19.559], [4.446, 4.111, 17.092]]}, "notes_on_the_results": {"known_limit": "Where our DFT code holds a lanthanide's 4f shell in the core, it uses pslibrary's PAW files with an added f projector. That projector was set by agreement with VASP, so a repeat in VASP isn't wholly independent. "}, "run_times": ["melt and quench of 2 cells with the learned potential PET-MAD, 64 runs (165 atoms): 2,588 to 6,067 s each on 4 vCPUs (AMD EPYC, Intel Xeon).", "r²SCAN relaxation in our DFT code, 128 runs (165 atoms): 529 to 2,604 s each on 16 vCPUs (AMD EPYC, Intel Xeon).", "HSE06 single point in our DFT code, 4 runs (165 atoms): 817 to 1,322 s each on 16 vCPUs (AMD EPYC, Intel Xeon)."]}